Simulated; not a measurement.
{"material": "amorphous Sc₀.₉Al₀.₁O₁.₂₉N₀.₁₄ on 4H-SiC", "family": "amorphous insulators on GaN and silicon carbide", "design": {"channel": "4H-SiC", "host": "Sc", "guest": "Al", "share": 0.1, "nitrogen": 0.1}, "what": "one cell of amorphous Sc₀.₉Al₀.₁O₁.₂₉N₀.₁₄", "formula": "Al4Sc40N6O57", "method": "Quenched from the melt with the learned potential PET-MAD, which also gave the vibrations, and relaxed with its cell in r²SCAN (our DFT code). The gap with vibrations is from one snapshot, so its difference from the gap at rest is noisy. A gap is at Γ. It passes over one filled level for every 20 anions, and up to as many empty ones that are spread over fewer than ten atoms. The optical permittivity is from r²SCAN in VASP.", "check_against_measurements": {"summary": "Barriers for holes were compared with 18 photoemission values from three groups, mostly of simple oxides on GaN. A change of insulator within one group's values was 0.63 eV off, against 1.03 eV for predicting no change, but among the metal oxides alone it was hardly better than predicting no change. Barriers for electrons failed the same check (1.6 eV off, no better than no change), and oxynitrides, the interface's own dipole and the other properties are unchecked.", "properties": {"barrier for holes": {"bar": "missed, with an error in a change of 0.63 eV, where 0.5 was allowed and predicting no change gives 1.03", "least_change_taken_as_resolved": "0.65 eV"}}, "failed": {"barrier for electrons": "an error in a change of 1.63 eV, against a bar of 0.50 and 1.60 for predicting no change"}}, "known_limit": "Against 12 measured cases on GaN and SiC, ten of this method's conduction edges were within about 0.8 eV, as often high as low. MgO's was about 3 eV too low, and that of an oxide of Al and Ti 1.5 eV too high. So a change in the barrier for electrons between insulators was no better than predicting none.", "caveats": ["By our own rule, a cell is partly crystallised if its cations' strongest Bragg peak is over half a perfect crystal's. Glassy ones have 0.15 to 0.4 of it, and some lie between.", "The hybrid's gaps of these glasses can miss those of real films by about 2 eV either way. Silica's is 9.9 eV against a measured 8.9 (Afanas'ev and Stesmans, 2000), and MgO's barriers on GaN are 2.3 eV for holes and 0.1 for electrons, against a measured 1.2 and 2.8 (Supardan and colleagues, 2019)."], "quench_ps": 13.8, "partly_crystallised": false, "gap_ev": {"r2scan": 3.585, "hse06": 4.529, "dielectric_dependent_pbe0": 5.073, "dielectric_dependent_pbe0_with_vibrations": 4.88}, "cations": {"Al": {"anions_around": 4.5, "median_bond_angstrom": 1.815}, "Sc": {"anions_around": 5.85, "median_bond_angstrom": 2.117}}, "largest_force_left_ev_angstrom": 0.054, "structure_from_learned_potential": {"lattice_angstrom": [[10.979, 0.0, 0.0], [0.0, 10.979, 0.0], [0.0, 0.0, 10.979]], "sites_fractional": [["Sc", 0.1514, 0.2107, 0.4925], ["O", 0.1753, 0.8568, 0.3337], ["O", 0.3128, 0.5163, 0.6879], ["Sc", 0.6008, 0.0418, 0.3929], ["Sc", 0.7951, 0.272, 0.0965], ["O", 0.2531, 0.1681, 0.3273], ["O", 0.2498, 0.638, 0.2062], ["Sc", 0.1846, 0.2991, 0.9561], ["O", 0.3162, 0.2722, 0.5695], ["O", 0.6445, 0.4262, 0.0598], ["O", 0.596, 0.2002, 0.9588], ["O", 0.3644, 0.4347, 0.3617], ["O", 0.9244, 0.1416, 0.1772], ["O", 0.0313, 0.0854, 0.3969], ["Sc", 0.9268, 0.4422, 0.3915], ["Al", 0.2196, 0.0174, 0.9861], ["Sc", 0.8783, 0.018, 0.3227], ["O", 0.8249, 0.9097, 0.926], ["Sc", 0.5089, 0.8769, 0.9448], ["Sc", 0.7189, 0.0633, 0.8798], ["O", 0.0844, 0.3447, 0.3751], ["Sc", 0.1245, 0.4226, 0.6778], ["Sc", 0.4145, 0.6253, 0.829], ["Sc", 0.9815, 0.7546, 0.2691], ["O", 0.7478, 0.3537, 0.7397], ["O", 0.6241, 0.9637, 0.0594], ["O", 0.3823, 0.7378, 0.6786], ["Sc", 0.1387, 0.098, 0.7321], ["N", 0.7977, 0.1201, 0.72], ["O", 0.5661, 0.4564, 0.5849], ["O", 0.5851, 0.7055, 0.4901], ["O", 0.3707, 0.7589, 0.9714], ["Sc", 0.3882, 0.0981, 0.598], ["Sc", 0.0911, 0.1983, 0.2363], ["O", 0.5271, 0.4721, 0.8349], ["Sc", 0.7038, 0.5443, 0.1894], ["O", 0.6791, 0.1998, 0.2274], ["N", 0.9468, 0.4978, 0.6791], ["O", 0.1627, 0.0425, 0.1386], ["Sc", 0.8503, 0.9859, 0.6097], ["Al", 0.2892, 0.748, 0.3176], ["O", 0.8045, 0.6939, 0.2512], ["Al", 0.6856, 0.3193, 0.3457], ["Sc", 0.4673, 0.3841, 0.0011], ["Sc", 0.4502, 0.1348, 0.8538], ["Sc", 0.4272, 0.6712, 0.1205], ["O", 0.0262, 0.9635, 0.6736], ["Sc", 0.733, 0.838, 0.1424], ["N", 0.9303, 0.8441, 0.4324], ["O", 0.5081, 0.9734, 0.533], ["Sc", 0.4086, 0.2641, 0.3259], ["Sc", 0.0981, 0.9214, 0.4911], ["Sc", 0.1861, 0.6959, 0.0081], ["O", 0.8788, 0.4034, 0.9709], ["Sc", 0.6885, 0.2187, 0.6073], ["O", 0.4615, 0.0697, 0.2783], ["O", 0.7381, 0.8388, 0.6335], ["O", 0.0937, 0.4138, 0.8604], ["O", 0.3287, 0.657, 0.4418], ["O", 0.5695, 0.2303, 0.4341], ["O", 0.8545, 0.1612, 0.9565], ["O", 0.8376, 0.5973, 0.4814], ["O", 0.6069, 0.6946, 0.1116], ["O", 0.4296, 0.2754, 0.1446], ["N", 0.1105, 0.1287, 0.9183], ["O", 0.7683, 0.0806, 0.4719], ["O", 0.6093, 0.4662, 0.3219], ["O", 0.1211, 0.3449, 0.1239], ["O", 0.9157, 0.8991, 0.1684], ["Sc", 0.9887, 0.4716, 0.1241], ["O", 0.5196, 0.2049, 0.6929], ["Sc", 0.542, 0.8208, 0.6383], ["Sc", 0.7703, 0.7772, 0.8117], ["Sc", 0.1993, 0.5041, 0.3521], ["O", 0.0191, 0.6308, 0.0432], ["O", 0.3162, 0.0507, 0.7621], ["Sc", 0.9738, 0.567, 0.8573], ["Sc", 0.5382, 0.1232, 0.1195], ["O", 0.2209, 0.0456, 0.5476], ["O", 0.1423, 0.8764, 0.9523], ["O", 0.9466, 0.7353, 0.7504], ["O", 0.7824, 0.346, 0.4807], ["O", 0.3669, 0.5347, 0.009], ["O", 0.56, 0.9835, 0.8109], ["O", 0.7886, 0.612, 0.8773], ["Sc", 0.9113, 0.2662, 0.7937], ["Sc", 0.1023, 0.8187, 0.7734], ["O", 0.3825, 0.0287, 0.0089], ["O", 0.7043, 0.9107, 0.3095], ["Sc", 0.2965, 0.9949, 0.2532], ["N", 0.8394, 0.4051, 0.2326], ["Sc", 0.4346, 0.3743, 0.6892], ["O", 0.5768, 0.745, 0.8206], ["Sc", 0.7521, 0.7609, 0.4304], ["Sc", 0.7608, 0.4823, 0.6072], ["Sc", 0.7072, 0.4568, 0.8908], ["Al", 0.2676, 0.6516, 0.5957], ["N", 0.0608, 0.2477, 0.6579], ["O", 0.1385, 0.5462, 0.527], ["O", 0.3941, 0.8282, 0.2317], ["O", 0.3539, 0.2955, 0.8753], ["Sc", 0.9867, 0.6524, 0.5807], ["O", 0.1607, 0.6551, 0.8381], ["O", 0.0279, 0.5706, 0.2934], ["Sc", 0.9652, 0.0274, 0.0271], ["Sc", 0.4973, 0.5465, 0.4469], ["O", 0.1483, 0.7668, 0.5989]]}, "structure_after_r2scan": {"lattice_angstrom": [[10.958, -0.182, -0.158], [-0.182, 10.958, -0.116], [-0.158, -0.116, 10.966]], "sites_fractional": [["Sc", 0.1512, 0.2088, 0.4897], ["O", 0.1564, 0.8354, 0.3291], ["O", 0.3167, 0.5183, 0.6896], ["Sc", 0.6021, 0.0423, 0.3844], ["Sc", 0.7831, 0.2684, 0.1006], ["O", 0.252, 0.1942, 0.3225], ["O", 0.2492, 0.6281, 0.2024], ["Sc", 0.1948, 0.3151, 0.9693], ["O", 0.3088, 0.2658, 0.5825], ["O", 0.6484, 0.4202, 0.0591], ["O", 0.5963, 0.1947, 0.9591], ["O", 0.3594, 0.4316, 0.3744], ["O", 0.9175, 0.1398, 0.1821], ["O", 0.0385, 0.0805, 0.3986], ["Sc", 0.9239, 0.4419, 0.4024], ["Al", 0.2178, 0.024, 0.0043], ["Sc", 0.8798, 0.0157, 0.3253], ["O", 0.8241, 0.9129, 0.9257], ["Sc", 0.5018, 0.8779, 0.9355], ["Sc", 0.7193, 0.0623, 0.8757], ["O", 0.0772, 0.3421, 0.3827], ["Sc", 0.1321, 0.4213, 0.6797], ["Sc", 0.4198, 0.6223, 0.8304], ["Sc", 0.9796, 0.7549, 0.2721], ["O", 0.7547, 0.3463, 0.7406], ["O", 0.617, 0.9572, 0.0593], ["O", 0.3875, 0.74, 0.6829], ["Sc", 0.1514, 0.116, 0.7477], ["N", 0.8042, 0.1168, 0.7218], ["O", 0.5679, 0.462, 0.5896], ["O", 0.584, 0.7096, 0.4911], ["O", 0.3691, 0.7528, 0.971], ["Sc", 0.398, 0.0999, 0.5798], ["Sc", 0.0881, 0.2074, 0.2347], ["O", 0.5284, 0.4688, 0.836], ["Sc", 0.6968, 0.538, 0.1971], ["O", 0.6671, 0.1981, 0.2284], ["N", 0.9593, 0.4951, 0.6746], ["O", 0.1609, 0.0426, 0.1526], ["Sc", 0.8629, 0.9898, 0.6085], ["Al", 0.2824, 0.7441, 0.3144], ["O", 0.7993, 0.6909, 0.2574], ["Al", 0.6854, 0.3184, 0.3501], ["Sc", 0.4713, 0.3807, 0.9961], ["Sc", 0.4486, 0.1326, 0.8413], ["Sc", 0.4221, 0.671, 0.1227], ["O", 0.0488, 0.9731, 0.6708], ["Sc", 0.7254, 0.8327, 0.1462], ["N", 0.9291, 0.8476, 0.4391], ["O", 0.5225, 0.9763, 0.5294], ["Sc", 0.4162, 0.2728, 0.3123], ["Sc", 0.1042, 0.9157, 0.493], ["Sc", 0.1789, 0.7071, 0.013], ["O", 0.8778, 0.4197, 0.9712], ["Sc", 0.6942, 0.2165, 0.6045], ["O", 0.4515, 0.0746, 0.2767], ["O", 0.7419, 0.8449, 0.6372], ["O", 0.0944, 0.4109, 0.8636], ["O", 0.3281, 0.659, 0.4401], ["O", 0.5684, 0.2277, 0.4373], ["O", 0.8555, 0.1667, 0.9596], ["O", 0.8345, 0.6, 0.4907], ["O", 0.6026, 0.6836, 0.1167], ["O", 0.4163, 0.2702, 0.1292], ["N", 0.1177, 0.1383, 0.9306], ["O", 0.7743, 0.0825, 0.4707], ["O", 0.5978, 0.4557, 0.322], ["O", 0.1161, 0.3584, 0.132], ["O", 0.9103, 0.8963, 0.1697], ["Sc", 0.9813, 0.4793, 0.1298], ["O", 0.5253, 0.2077, 0.6898], ["Sc", 0.5446, 0.8291, 0.6383], ["Sc", 0.7729, 0.7751, 0.8043], ["Sc", 0.197, 0.5002, 0.3525], ["O", 0.0113, 0.6395, 0.0474], ["O", 0.3176, 0.0466, 0.7322], ["Sc", 0.9751, 0.5638, 0.8532], ["Sc", 0.5233, 0.1137, 0.1125], ["O", 0.2575, 0.0246, 0.4792], ["O", 0.1423, 0.8825, 0.9567], ["O", 0.9518, 0.7414, 0.75], ["O", 0.7801, 0.3491, 0.4864], ["O", 0.3706, 0.5252, 0.0095], ["O", 0.5567, 0.9821, 0.8007], ["O", 0.7787, 0.591, 0.8095], ["Sc", 0.9179, 0.2646, 0.7975], ["Sc", 0.1118, 0.8247, 0.774], ["O", 0.3806, 0.0287, 0.9923], ["O", 0.7027, 0.9085, 0.3095], ["Sc", 0.2813, 0.0034, 0.2919], ["N", 0.8325, 0.4021, 0.2391], ["Sc", 0.437, 0.3733, 0.6873], ["O", 0.5822, 0.7458, 0.8274], ["Sc", 0.7522, 0.7603, 0.4346], ["Sc", 0.7656, 0.4922, 0.6265], ["Sc", 0.7078, 0.4476, 0.8871], ["Al", 0.272, 0.6524, 0.5942], ["N", 0.0611, 0.2448, 0.6576], ["O", 0.1431, 0.5452, 0.5284], ["O", 0.3824, 0.8327, 0.2336], ["O", 0.3509, 0.2905, 0.865], ["Sc", 0.9936, 0.6526, 0.5821], ["O", 0.1555, 0.6575, 0.8436], ["O", 0.0238, 0.5717, 0.3012], ["Sc", 0.9583, 0.0262, 0.0321], ["Sc", 0.4973, 0.5469, 0.4514], ["O", 0.1555, 0.7676, 0.602]]}, "run_times": ["r²SCAN and HSE06 on the channel's crystal in our DFT code (8 atoms): 8 s on 16 vCPUs (Intel Xeon).", "melt, quench and vibrations of the glass with PET-MAD, 6 runs (107 atoms): 1,516 to 3,002 s each on 4 vCPUs (AMD EPYC, Intel Xeon).", "r²SCAN relaxation of the glass in our DFT code, 6 runs (107 atoms): 101 to 577 s each on 16 vCPUs (AMD EPYC, Intel Xeon).", "levels of the glass in our DFT code, once with HSE06 and twice with dielectric-dependent PBE0, 6 runs (107 atoms): 241 to 368 s each on 16 vCPUs (AMD EPYC).", "melt and quench of the insulator on the channel with PET-MAD, 10 runs (279 atoms): 813 to 1,765 s each on 16 vCPUs (AMD EPYC, Intel Xeon).", "r²SCAN relaxation of the stack in our DFT code, 10 runs (375 atoms): 163 to 303 s each on 16 vCPUs (AMD EPYC, Intel Xeon)."]}